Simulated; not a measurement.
{"property": "migration barrier of a dopant or an impurity", "host": "ZrO2", "host_structure": "monoclinic", "guest": "Cu", "defect": "interstitial Cu", "charge": 1, "unpaired_electrons": 0, "choice_of_charge": "A rough first look in r²SCAN tried the charges +2, +1 and 0. This one was taken as the lowest of those over part of the gap. It needn't be the stable one at a given Fermi level.", "definition": "The highest point of the lowest path that was found on which the guest can travel without end in at least one direction, counted from the defect's lowest form (a form is a relaxed local minimum), at a fixed charge and spin. As for diffusion in equilibrium, the path needn't pass through that form, though a guest that starts there has to get out of it first. The guest may take a host atom's site while that atom stays beside it (within 3.3 Å for the lowest form, unless the path has a lower one, and about 4.7 Å on the way, or 0.3 Å more in the larger cell). It leaves out the energy to form the defect, and any trapping at others.", "method": "Plane-wave PAW DFT in our DFT code, on the host's r²SCAN lattice, with the supercell fixed and all atoms free. Forms were relaxed from many starts and joined by climbing-image elastic bands, in r²SCAN at 420 eV, in 96 sites with one mean-value k-point. The search then went on from its low forms and hops in 240 sites with the Γ point. In all it took 115 relaxations and 64 bands in r²SCAN. r²SCAN's barrier is from single points on the deciding structures, at 520 eV with one mean-value k-point. HSE06's adds to each of those the change from r²SCAN to HSE06 in the 96-site cell, where both relaxed the forms and the bands. HSE06 had no search of its own. The barrier has no spin polarisation. Single points at 420 eV, with the searches' k-points, then tested the lowest form and the highest saddle against r²SCAN's triplet and, if that lay under 2.5 eV above, against a start with opposite spins. Warnings about magnetism can come from those. A charged cell has a uniform background, and no correction, which would nearly cancel in a barrier. There is no zero-point, thermal, spin–orbit or added dispersion term.", "known_errors": "Against measured barriers of interstitials, r²SCAN missed 13 in covalent semiconductors, mostly silicon, by 0.11 eV on average (at worst 0.75 too low); 5 of H, Li and He in TiO₂, SnO₂ and In₂O₃ by 0.42 eV on average (at worst 1.15 too low); and 10 loosely measured ones, most in nitrides, by 0.43 eV on average (at worst 1.15 too low). HSE06 did about as well. None was of a halogen or in HfO₂, ZrO₂ or Al₂O₃, and a measured barrier can include trapping or be along a harder direction. The search can miss a lower form or path. A second one, with other random starts and twice the effort, moved 3 of 97 barriers by over 0.1 eV. VASP, on the same structures, came within 0.02 eV of 18 r²SCAN barriers of closed-shell defects in hosts with a gap, on average, and 0.11 at worst.", "migration_barrier_eV": {"r2SCAN": 1.72, "HSE06": 1.68}, "r2SCAN_barrier_is_for_travel": "within the (1 0 0) plane", "directions": {"about": "These are r²SCAN's as relaxed, and those by extent count from form A. Directions and planes are in the conventional cell, and stand for their equivalents, which together may span more dimensions than one path does. All but the lowest had a lighter search, and so are upper bounds.", "r2SCAN_barriers_by_extent_of_travel_eV": {"within the (1 0 0) plane": 1.72, "in all three dimensions": 2.38}}, "path": {"about": "Structures and energies here are r²SCAN's as relaxed, before the final single points, and energies count from form A. A letter stands for all of a form's copies by symmetry, and a hop may be taken either way. Up to five of the lowest forms are listed, with those on the path. Other atoms than those named may lie well off their sites.", "forms": {"A": {"r2SCAN_energy_eV": 0.0, "is": "Cu between the sites. Nearest to the guest are 3 O at 1.89 to 1.97 Å."}, "B": {"r2SCAN_energy_eV": 1.72, "is": "Cu between the sites. Nearest to the guest are 2 O at 1.81 to 1.82 Å and 1 O at 2.26 Å."}, "C": {"r2SCAN_energy_eV": 2.08, "is": "Cu between the sites. Nearest to the guest are 4 O at 1.84 to 2.19 Å."}, "D": {"r2SCAN_energy_eV": 2.16, "is": "Cu between the sites. Nearest to the guest are 4 O at 1.90 to 2.21 Å."}, "E": {"r2SCAN_energy_eV": 2.24, "is": "Cu between the sites. Nearest to the guest are 2 O at 1.78 to 1.80 Å."}}, "hops": [{"hop": 1, "between": ["A", "A"], "largest_moves": "Cu by 3.3 Å", "r2SCAN_energies_along_it_eV": [0.0, 0.39, 1.23, 1.72, 1.48, 0.59, 0.08, 0.0], "is_the_highest": true}], "a_sequence_of_hops_that_repeats": [1], "at_the_highest_saddle": "Nearest to the guest are 4 O at 1.81 to 2.06 Å."}, "r2SCAN_as_relaxed_by_sites_in_the_supercell_eV": {"96": 1.76, "240": 1.72, "96, for the larger cell's form and saddle": 1.76}, "structures": {"about": "The cells are the host's r²SCAN ones. The atoms are those within 4.5 Å of the guest, in Å from it, as r²SCAN relaxed them. The saddle needn't lie beside the lowest form.", "space_group": "P2_1/c (14)", "conventional_cell_ang": [[5.154, 0.0, 0.0], [0.0, 5.226, 0.0], [-0.872, 0.0, 5.259]], "supercell_ang": [[-3.41, 10.451, -10.518], [3.41, 10.451, 10.518], [14.59, 0.0, 5.259]], "lowest_form": ["Cu 0.00 0.00 0.00", "O 0.78 1.31 -1.11", "O -1.54 -0.86 0.83", "O 1.31 -1.46 -0.18", "O -1.13 -1.02 -1.80", "Zr -0.98 0.63 2.36", "O 0.23 2.12 1.56", "O 0.79 -0.51 2.50", "Zr -0.50 -2.61 -0.43", "Zr 2.57 0.15 -0.87", "O -2.14 1.67 0.64", "Zr -0.53 2.80 -0.36", "Zr -2.76 0.16 -0.83", "O -1.60 1.70 -2.02", "Zr -0.04 0.59 -3.07", "O 1.70 -0.49 -2.74", "Zr 2.00 -2.04 1.82", "O 0.26 -3.13 1.51", "O 3.10 1.63 0.59", "O 3.58 -0.91 0.81", "O 1.22 3.86 -0.09", "O -3.89 -1.38 -0.10", "O -2.03 -0.97 3.47", "Zr 1.99 3.20 1.81", "Zr -3.17 -2.03 1.82", "O -2.07 -3.60 0.59", "O 0.69 -4.06 -1.11", "O -0.18 1.25 4.20", "O -1.63 -3.55 -2.05", "O 3.55 1.70 -2.05", "O 1.14 2.10 -3.74", "O -3.47 -0.50 -2.73", "O 2.65 1.70 3.22"], "highest_saddle": ["Cu 0.00 0.00 0.00", "O -1.74 -0.43 -0.31", "O 1.03 -0.72 1.35", "O 1.39 0.33 -1.38", "O 0.43 1.99 0.27", "Zr -0.36 1.53 -1.83", "Zr -0.91 -1.93 1.17", "Zr 2.28 0.96 0.63", "O -1.92 -0.20 2.29", "O -1.91 2.42 -0.68", "O -1.07 -0.10 -3.00", "Zr -3.12 0.88 0.62", "O 0.34 -3.30 0.36", "O 0.77 -2.34 -2.27", "Zr 2.53 -1.29 -2.03", "O -1.99 -2.88 -0.59", "Zr -2.66 -1.31 -2.03", "O 3.69 -0.23 -0.38", "Zr -0.81 3.49 1.02", "O -0.09 -2.43 3.01", "Zr 1.68 -1.29 3.26", "O 0.82 2.97 -2.38", "O -2.39 2.36 1.99", "O 0.47 0.22 3.95", "O 3.29 -0.14 2.26", "O -0.06 2.82 2.93", "O -3.85 0.24 -1.33", "Zr -1.26 1.32 3.66", "O 3.22 2.48 -0.61", "O 2.79 2.40 2.03", "Zr -0.40 -3.91 -1.59", "O 3.18 -2.76 -0.60", "O -2.47 -2.92 2.08", "O 1.78 -0.64 -3.95", "O -1.53 2.46 -3.34", "O 2.77 -2.85 2.03"]}, "warnings_in_any_run_including_those_set_aside": {"cutoff_below_recommended": "The cutoff of 420 eV is below the recommended 500 eV.", "neb_end_point": "The last end point is at least 0.165 eV higher than another geometry on the same side of the energy maximum, so the barrier from this end point is underestimated."}, "run_times": ["a first look at one charge, with several r²SCAN relaxations side by side, in our DFT code (97 atoms): 358 s on 16 vCPUs (AMD EPYC).", "a stretch of the search, which is many r²SCAN relaxations and elastic bands, in our DFT code, 3 runs (97 to 241 atoms): 876 to 6,276 s each on 16 vCPUs (AMD EPYC).", "r²SCAN single point, in our DFT code, 2 runs (97 atoms): 23 to 29 s each on 16 vCPUs (AMD EPYC).", "r²SCAN single point, at the higher cutoff and on the finer mesh, in our DFT code, 2 runs (241 atoms): 86 to 90 s each on 16 vCPUs (AMD EPYC).", "relaxations in r²SCAN and then in HSE06, in our DFT code (97 atoms): 100 s on 16 vCPUs (AMD EPYC).", "elastic bands in r²SCAN and then in HSE06, with their ends' relaxations, in our DFT code (97 atoms): 540 s on 16 vCPUs (AMD EPYC).", "HSE06 single point, in our DFT code (97 atoms): 76 s on 16 vCPUs (AMD EPYC).", "r²SCAN single points that test a closed shell against spin-polarised states, in our DFT code, 3 runs (97 to 241 atoms): 59 to 205 s each on 16 vCPUs (AMD EPYC)."]}